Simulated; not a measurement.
{"formula": "Ce4NpS10", "space_group": "I4/m", "property": "refractive index and optical absorption", "method": {"name": "r²SCAN by independent particles, moved to HSE06's gap, without excitons, local fields, phonons or spin–orbit coupling", "program": "dft", "known_error": "We have no test on magnets, and in our tests on 54 other crystals with direct gaps over 1.2 eV, it missed the refractive index measured below the gap by 3% on average."}, "notes": ["Spin–orbit coupling, which is left out, splits a partly filled f shell, and may change the gap and this spectrum markedly.", "The onsets share the error of HSE06's gap. We have no test on such magnets, and in our tests on four magnetic dioxides of actinides HSE06 missed the measured gap by 0.3 eV on average.", "The remaining notes are on the crystal's structure and ground state.", "r²SCAN leaves the 4f electron of trivalent Ce at the Fermi level, which can make an insulator a metal. A partly filled 4f shell has several states in r²SCAN, and a calculation can end in one that is up to 0.1 eV per atom above the lowest.", "A partly filled 5f shell has several states in r²SCAN, and a calculation can end in one that is up to 0.1 eV per atom above the lowest, with another gap and another ranking of the magnetic orders.", "The ground state's moments on neptunium are the spins alone, without the orbital moments that spin–orbit coupling brings. The real moments on neptunium, and their order, may be quite different, or they may vanish.", "r²SCAN puts the filled 5f levels of neptunium too high and the empty ones too low, so the real gap may be much wider than r²SCAN's.", "With spin–orbit coupling a gap in r²SCAN is usually too narrow, so it needn't be nearer the real one than the gap without.", "r²SCAN can choose the wrong magnetic order, or give one to a crystal that really has none."], "caution": "The crystal's structure or ground state is in some doubt; see the notes after the results.", "structure": {"cell": {"a": 10.35, "c": 6.546}, "sites": [["Ce", "8h", 0.2003, 0.4001, 0], ["Np", "2a", 0, 0, 0], ["S", "4d", 0, 0.5, 0.25], ["S", "16i", 0.0995, 0.1982, 0.2476]], "relaxed_in": "r²SCAN", "starting_structure": "a calculated one from the Alexandria database"}, "values": {"refractive_index_at_long_wavelengths": 3.21, "electronic_permittivity": 10.3, "refractive_index_at_589_nm": 5.22, "birefringence_at_long_wavelengths": 0.003, "birefringence_at_589_nm": 0.032, "abbe_number": null, "onset_of_direct_absorption_at_1_per_μm_eV": 1.82, "onset_above_band_gap_eV": 0.09, "onset_of_direct_absorption_at_10_per_μm_eV": 1.97, "direct_absorption_at_589_nm_per_μm": 30, "efficiency_of_an_ideal_solar_cell_0.5_μm_thick_by_direct_absorption_percent": 25.4}, "ground_state": {"method": "r²SCAN", "program": "dft", "energy_above_hull_meV_per_atom": 46, "magnetic_order": "antiferromagnetic"}, "notes_on_the_results": {"notes": ["Every transition is moved up by 0.72 eV, which makes the least direct gap 1.73 eV, as in HSE06. That is also its band gap.", "The transition across r²SCAN's least direct gap is forbidden or nearly so: its Kane energy 2|p|²/m is under 0.01 eV. The first transition at that point whose mean Kane energy is 1 eV or more lies 0.75 eV higher.", "The polarisations' onsets lie close together: their spread, from where one reaches 1 per μm to where all do, is 0.01 eV.", "Up to 9 eV, the mean ε₂, smoothed by 0.1 eV, has peaks of 19 at 2.3 eV, 7.1 at 4.7 eV and 11 at 7.8 eV.", "Light of 589 nm lies above the direct gap, so the index there is the real part of a complex one, which we haven't tested and which can change fast with the wavelength. The mean index doesn't rise from 656 nm to 486, where it is 4.53 and 2.60, so it has no Abbe number.", "Sunlight (AM1.5G) offers 21.6 mA/cm² above the band gap of 1.73 eV, of which a film 500 nm thick on a mirror, with no reflection at its front, absorbs 19.2. With only the radiative loss of a perfect absorber with that gap, a film's efficiency would be 25.4%.", "In a magnet one shift for all transitions is crude, and those within an ion's own shell, which colour many such crystals, are missing. With Np, spin–orbit coupling could lower the edge by anything from almost nothing to about 1.2 eV, and no value from this spectrum is corrected for that. If p, d or f levels of Np form a band edge, spin–orbit coupling mixes them, which can brighten a weak or forbidden transition, though not one that parity forbids. r²SCAN misplaces the f levels of Ce and Np, so the transitions from or to them are unreliable.", "The remaining notes are on the crystal's structure and ground state.", "Its Ce comes out tetravalent, with no moment, which is doubtful in a compound without N, O, F or Cl: in our tests Ce was trivalent in all 30 such compounds that had a gap and a measured structure, though most of their formulas ask for that. So the real crystal, if it exists, may have moments on Ce, and then a narrower gap or none, whatever the method's usual error."]}, "run_times": {"this_property": ["HSE06 single point with band energies, 2 runs (30 atoms, 12 k-points, bands at 5 k-points, spin-polarised): 16 to 73 min each on 32 vCPUs.", "PBEsol+U single point, 2 runs (30 atoms, 6 k-points, spin-polarised): 3.1 to 6.0 min each on 4 vCPUs (Intel Xeon).", "PBEsol+U single point (30 atoms, 6 k-points, spin-polarised): 2.5 min on 16 vCPUs (AMD EPYC).", "PBEsol+U search for the lowest filling of the orbitals (30 atoms, 6 k-points, spin-polarised, light settings): 20 min on 4 vCPUs (Intel Xeon).", "r²SCAN single point with independent-particle optics (30 atoms, 96 k-points, 249 empty bands, k·p interpolation between the k-points, spin-polarised): 81 min on 16 vCPUs (AMD EPYC).", "r²SCAN single point with independent-particle optics (30 atoms, 96 k-points, 1 k-point for the optics, 164 empty bands, spin-polarised): 16 min on 32 vCPUs (Intel Xeon).", "Together these used 80 vCPU-hours."]}}